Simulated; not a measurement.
{"material": "amorphous SiO₂/largely crystalline HfO₂ with an oxide layer of 50% In and 50% Na", "family": "dipole layers between amorphous silica and largely crystalline hafnia", "design": {"dopant": "Na", "codopant": "In", "share": 50}, "added_cations_1e14_per_cm2": {"In": 3.63, "Na": 3.63}, "method": "Learned potentials made this structure. NEP89 quenched the two films, and PET-MAD relaxed them, and then, with every mass set to 25 u, melted the middle of the stack at 5000 K, held it at 3200 K for 4.5 ps, cooled it to 1400 K in 9 ps and then to 100 K, and relaxed it. r²SCAN at 500 eV (PAW, Γ point, dipole correction) then relaxed it for up to 12 steps, towards 0.12 eV/Å. Atoms tagged 0 stayed where the potentials put them, and those tagged 2 moved as one body. The undoped stacks' and crystalline oxides' values were calculated beforehand in the DFT code, with the same PAW files. A threshold shift is the vacuum step of a blank, which is the same stack with a layer of HfO₂, less this stack's.", "check_against_measurements": "This method missed its check: for six elements, differences between mean shifts were 0.32 V off, where 0.25 was allowed and predicting no change gives 0.44. That supports a large change's direction, and not its size. The other quantities are unchecked. No measured shift was compared for In. No measured shift was compared for Na.", "limits": "There is no silicon channel, gate metal or fixed charge, and the layer was put at the interface by hand. The potentials have no explicit long-range electrostatics. PET-MAD's energies favour large dipoles more than r²SCAN's do, so it probably exaggerates differences between layers. The slab's free faces can set its gap. The melt's height is fixed by an assumed volume for each oxide, which the added thickness mostly repeats.", "note": "This is one small glass. Its step scatters from glass to glass by 0.6 to 1.2 V, depending on the layer, so only the mean of many is a prediction. A state's shares are as the DFT code divides it among the atoms, and another division would give other shares.", "zero_of_the_shifts": "The blank only adds HfO₂ to HfO₂, which should shift nothing, yet its vacuum step lies 0.26 ± 0.05 V from that of the stack with no layer, for an unknown cause. So the zero of these shifts is unsure by about that much, and those from the blank were mostly more negative than the measured ones.", "threshold_shift_of_all_cells_V": {"mean": -0.918, "standard_error": 0.085, "cells": 128, "mean_from_the_stack_with_no_layer": -0.653}, "r2SCAN": {"vacuum_step_hafnia_less_silica_eV": -0.508, "slab_gap_eV": 3.142, "highest_filled_state_shares": {"O": 0.95, "Si": 0.0, "Hf": 0.04, "In": 0.01, "Na": 0.0}, "lowest_empty_state_shares": {"O": 0.55, "Si": 0.02, "Hf": 0.06, "In": 0.33, "Na": 0.04}, "threshold_shift_V": -1.167, "largest_force_left_eV_per_angstrom": 0.095, "dopants": {"In": {"effective_coordination_number": 4.54, "oxygen_bond_angstrom": 2.122, "share_of_its_oxygens_on_Si": 0.11, "share_of_its_oxygens_on_Hf": 0.83}, "Na": {"effective_coordination_number": 5.75, "oxygen_bond_angstrom": 2.453, "share_of_its_oxygens_on_Si": 0.43, "share_of_its_oxygens_on_Hf": 0.67}}, "Si_O_Si_bridges": 45, "oxygens_on_one_Si": 6, "O_O_bonds": 0}, "structure_from_the_learned_potentials": {"cell_angstrom": [10.5, 10.5, 29.0], "elements": "O O O Si O O O Si Si Si O O O O Si O O O O O O O O O O Si Si O O O Si Si O Si O O Si O O O Si Si Si O Si O O Si O O O O O O O O Si O Si O O Si Si O Si O Si Si O Si O O O Hf O O Hf O O Hf O O O Hf O O Hf Hf Hf O O Hf Hf O O O Hf Hf O O O O O O O Hf O Hf Hf Hf O O O O O O O Hf O O Hf O O Hf O Hf O O O Hf Hf O Hf O O O O O O O O Hf Hf O In Na O O O O In In O Na O O Na Na O In", "tags": "1001110110101101100000101001101011100010000010100111001000101100001101112212211111121222211122112122221221111212122211112211211111112121122221211111111111111111", "positions_angstrom": [[6.555, 4.931, 15.739], [8.244, 7.063, 5.322], [1.873, 1.411, 7.141], [2.718, 5.281, 11.396], [3.756, 5.906, 12.46], [2.345, 6.387, 10.332], [1.326, 9.439, 7.41], [7.114, 7.431, 10.366], [9.906, 2.693, 9.745], [7.905, 9.722, 8.617], [7.268, 2.663, 12.509], [9.821, 8.393, 6.6], [6.508, 7.395, 16.49], [1.368, 4.803, 12.155], [4.308, 3.884, 6.53], [1.982, 2.454, 12.945], [4.662, 2.704, 12.704], [9.495, 9.501, 8.947], [7.973, 9.884, 5.406], [5.726, 4.216, 5.807], [7.394, 2.097, 5.674], [3.8, 10.243, 7.635], [8.843, 2.194, 15.648], [7.485, 3.846, 7.723], [7.59, 6.171, 9.429], [7.238, 3.66, 6.111], [0.405, 1.994, 6.89], [0.826, 2.764, 10.531], [5.733, 3.142, 10.29], [1.698, 5.361, 7.877], [3.4, 1.673, 12.853], [2.68, 9.256, 8.258], [3.358, 4.037, 10.58], [2.445, 9.796, 11.481], [8.9, 1.791, 10.639], [7.784, 0.582, 7.736], [1.443, 4.853, 6.346], [3.001, 4.612, 5.836], [6.118, 4.888, 12.224], [8.394, 4.509, 5.332], [8.338, 4.94, 8.581], [3.43, 1.327, 7.531], [1.965, 6.646, 8.816], [0.536, 7.417, 8.873], [7.473, 7.661, 13.363], [4.382, 4.26, 8.134], [9.272, 4.184, 9.65], [0.031, 8.687, 8.003], [7.431, 8.528, 7.579], [2.455, 9.538, 9.856], [3.398, 0.659, 11.596], [7.473, 9.173, 13.849], [0.649, 3.451, 6.254], [0.347, 5.81, 5.543], [7.136, 9.042, 9.914], [4.195, 2.248, 6.443], [9.213, 5.822, 5.858], [9.158, 5.789, 7.485], [5.924, 3.321, 11.899], [9.852, 1.128, 6.01], [1.255, 4.316, 17.719], [0.904, 3.238, 12.075], [8.248, 0.815, 6.183], [3.086, 7.684, 8.197], [8.273, 8.459, 6.163], [10.147, 2.132, 8.286], [5.305, 6.279, 12.181], [4.328, 3.342, 9.478], [3.798, 1.894, 9.003], [8.76, 2.052, 12.248], [3.038, 8.742, 12.58], [5.561, 7.062, 10.78], [9.149, 0.969, 21.402], [5.225, 9.806, 22.103], [3.415, 6.08, 16.219], [3.951, 2.663, 23.301], [5.424, 6.126, 21.79], [5.599, 0.575, 17.857], [9.472, 7.89, 20.999], [2.155, 4.197, 19.538], [9.312, 7.525, 17.303], [3.109, 2.394, 19.536], [9.518, 5.592, 19.821], [2.845, 7.689, 23.047], [6.43, 0.982, 14.971], [1.057, 4.339, 21.608], [5.318, 2.593, 21.76], [7.778, 0.926, 22.939], [0.387, 6.335, 21.59], [7.929, 7.41, 11.794], [9.792, 4.892, 16.088], [8.345, 0.177, 14.924], [2.604, 4.342, 22.91], [3.406, 9.644, 23.496], [8.848, 3.601, 21.179], [7.135, 6.639, 20.81], [10.486, 2.537, 21.867], [1.741, 0.96, 18.867], [6.024, 8.074, 22.592], [6.873, 5.914, 23.288], [3.811, 4.246, 21.265], [6.339, 4.312, 21.383], [1.895, 6.284, 20.008], [8.739, 9.447, 22.901], [1.15, 8.284, 22.138], [5.056, 5.876, 17.176], [5.024, 2.805, 16.402], [8.136, 6.159, 16.218], [7.822, 4.318, 19.586], [8.0, 7.548, 22.462], [8.611, 3.046, 18.305], [9.147, 2.596, 23.42], [3.066, 1.192, 17.337], [1.474, 2.672, 23.473], [1.575, 6.098, 23.351], [1.129, 0.68, 21.932], [0.336, 1.087, 17.347], [6.173, 9.117, 17.523], [9.881, 3.223, 12.652], [4.114, 4.573, 18.478], [10.236, 9.776, 21.339], [3.878, 7.716, 21.389], [10.411, 9.935, 19.318], [4.477, 0.738, 15.958], [6.162, 10.483, 23.678], [4.705, 2.478, 18.339], [10.26, 9.716, 15.254], [0.699, 2.561, 19.78], [7.152, 8.973, 19.246], [2.806, 7.923, 19.125], [10.098, 3.02, 17.106], [8.161, 9.93, 16.875], [7.911, 4.24, 22.786], [2.608, 9.78, 19.55], [6.442, 0.865, 21.374], [7.224, 5.63, 18.182], [4.629, 7.596, 18.357], [6.672, 2.679, 23.269], [9.303, 5.972, 22.798], [3.828, 0.867, 21.425], [4.03, 5.954, 23.309], [10.146, 9.399, 17.274], [2.704, 1.062, 23.071], [6.198, 2.795, 19.568], [6.893, 2.95, 15.514], [7.646, 0.877, 19.294], [1.145, 7.051, 14.576], [3.555, 0.831, 14.19], [8.388, 6.723, 14.283], [1.44, 8.047, 17.607], [8.394, 7.302, 19.224], [1.003, 8.887, 13.736], [4.726, 9.328, 15.968], [5.21, 9.711, 13.281], [5.848, 7.232, 13.379], [0.922, 10.019, 12.032], [3.672, 7.507, 14.528], [10.17, 5.516, 13.66], [9.003, 0.789, 13.132], [1.286, 6.165, 16.483]]}, "structure_after_r2SCAN": {"cell_angstrom": [10.5, 10.5, 29.0], "elements": "O O O Si O O O Si Si Si O O O O Si O O O O O O O O O O Si Si O O O Si Si O Si O O Si O O O Si Si Si O Si O O Si O O O O O O O O Si O Si O O Si Si O Si O Si Si O Si O O O Hf O O Hf O O Hf O O O Hf O O Hf Hf Hf O O Hf Hf O O O Hf Hf O O O O O O O Hf O Hf Hf Hf O O O O O O O Hf O O Hf O O Hf O Hf O O O Hf Hf O Hf O O O O O O O O Hf Hf O In Na O O O O In In O Na O O Na Na O In", "tags": "1001110110101101100000101001101011100010000010100111001000101100001101112212211111121222211122112122221221111212122211112211211111112121122221211111111111111111", "positions_angstrom": [[6.641, 4.791, 15.697], [8.244, 7.063, 5.322], [1.873, 1.411, 7.141], [2.734, 5.257, 11.393], [3.776, 5.886, 12.447], [2.329, 6.357, 10.33], [1.326, 9.439, 7.41], [7.12, 7.421, 10.36], [9.916, 2.69, 9.746], [7.905, 9.722, 8.617], [7.305, 2.631, 12.49], [9.821, 8.393, 6.6], [6.6, 7.248, 16.429], [1.4, 4.748, 12.16], [4.308, 3.884, 6.53], [2.023, 2.394, 12.933], [4.699, 2.659, 12.684], [9.495, 9.501, 8.947], [7.973, 9.884, 5.406], [5.726, 4.216, 5.807], [7.394, 2.097, 5.674], [3.8, 10.243, 7.635], [8.937, 2.071, 15.601], [7.485, 3.846, 7.723], [7.581, 6.165, 9.408], [7.238, 3.66, 6.111], [0.405, 1.994, 6.89], [0.846, 2.752, 10.513], [5.761, 3.096, 10.267], [1.698, 5.361, 7.877], [3.447, 1.617, 12.84], [2.68, 9.256, 8.258], [3.389, 4.024, 10.578], [2.496, 9.758, 11.474], [8.918, 1.77, 10.622], [7.784, 0.582, 7.736], [1.443, 4.853, 6.346], [3.001, 4.612, 5.836], [6.132, 4.85, 12.168], [8.394, 4.509, 5.332], [8.338, 4.94, 8.581], [3.43, 1.327, 7.531], [1.965, 6.646, 8.816], [0.536, 7.417, 8.873], [7.531, 7.553, 13.355], [4.382, 4.26, 8.134], [9.279, 4.182, 9.644], [0.031, 8.687, 8.003], [7.431, 8.528, 7.579], [2.459, 9.529, 9.846], [3.431, 0.629, 11.568], [7.571, 9.051, 13.866], [0.649, 3.451, 6.254], [0.347, 5.81, 5.543], [7.14, 9.036, 9.91], [4.195, 2.248, 6.443], [9.213, 5.822, 5.858], [9.158, 5.789, 7.485], [5.956, 3.277, 11.88], [9.852, 1.128, 6.01], [1.36, 4.137, 17.673], [0.942, 3.18, 12.07], [8.248, 0.815, 6.183], [3.086, 7.684, 8.197], [8.273, 8.459, 6.163], [10.147, 2.132, 8.286], [5.327, 6.244, 12.162], [4.351, 3.33, 9.476], [3.798, 1.894, 9.003], [8.785, 1.992, 12.238], [3.118, 8.692, 12.538], [5.569, 7.051, 10.773], [9.234, 0.792, 21.358], [5.311, 9.628, 22.059], [3.492, 5.892, 16.15], [4.037, 2.486, 23.256], [5.51, 5.949, 21.746], [5.692, 0.43, 17.778], [9.554, 7.72, 20.947], [2.242, 4.028, 19.507], [9.38, 7.381, 17.265], [3.204, 2.228, 19.486], [9.599, 5.426, 19.762], [2.93, 7.512, 23.002], [6.511, 0.85, 14.939], [1.142, 4.162, 21.563], [5.404, 2.416, 21.716], [7.864, 0.749, 22.894], [0.473, 6.158, 21.546], [7.956, 7.368, 11.768], [9.909, 4.766, 16.035], [8.44, 0.065, 14.906], [2.69, 4.165, 22.865], [3.491, 9.466, 23.451], [8.934, 3.428, 21.129], [7.221, 6.456, 20.764], [10.572, 2.36, 21.823], [1.837, 0.798, 18.831], [6.11, 7.897, 22.548], [6.959, 5.736, 23.243], [3.896, 4.069, 21.22], [6.425, 4.134, 21.339], [1.973, 6.109, 19.961], [8.824, 9.27, 22.856], [1.236, 8.107, 22.093], [5.132, 5.709, 17.116], [5.092, 2.683, 16.357], [8.221, 6.011, 16.184], [7.911, 4.151, 19.545], [8.085, 7.371, 22.417], [8.705, 2.899, 18.245], [9.233, 2.419, 23.376], [3.152, 1.023, 17.3], [1.559, 2.495, 23.428], [1.661, 5.92, 23.307], [1.214, 0.503, 21.888], [0.427, 0.938, 17.312], [6.242, 8.956, 17.469], [9.922, 3.145, 12.65], [4.213, 4.431, 18.447], [10.322, 9.599, 21.294], [3.964, 7.539, 21.344], [10.498, 9.768, 19.271], [4.556, 0.601, 15.922], [6.248, 10.306, 23.634], [4.793, 2.333, 18.294], [10.348, 9.618, 15.226], [0.791, 2.394, 19.743], [7.18, 8.794, 19.208], [2.888, 7.751, 19.086], [10.204, 2.864, 17.063], [8.253, 9.793, 16.849], [7.996, 4.062, 22.741], [2.697, 9.603, 19.501], [6.527, 0.688, 21.329], [7.307, 5.466, 18.13], [4.689, 7.447, 18.273], [6.758, 2.501, 23.224], [9.389, 5.795, 22.753], [3.914, 0.69, 21.38], [4.115, 5.777, 23.265], [10.227, 9.251, 17.247], [2.79, 0.885, 23.027], [6.289, 2.621, 19.515], [6.972, 2.812, 15.486], [7.739, 0.706, 19.23], [1.232, 6.965, 14.555], [3.61, 0.758, 14.163], [8.441, 6.572, 14.234], [1.521, 7.874, 17.567], [8.459, 7.14, 19.181], [1.069, 8.792, 13.714], [4.807, 9.19, 15.877], [5.278, 9.59, 13.338], [5.9, 7.157, 13.372], [0.978, 9.958, 12.041], [3.706, 7.416, 14.54], [10.257, 5.422, 13.673], [9.009, 0.701, 13.082], [1.37, 6.004, 16.446]]}, "run_times": ["melt and quench of 2 cells with the learned potential PET-MAD, 64 runs (160 atoms): 1,886 to 6,805 s each on 4 vCPUs (AMD EPYC, Intel Xeon).", "r²SCAN relaxation, 128 runs (160 atoms): 115 to 591 s each on 16 vCPUs (AMD EPYC, Intel Xeon).", "HSE06 single point, 4 runs (160 atoms): 429 to 851 s each on 16 vCPUs (AMD EPYC, Intel Xeon)."]}